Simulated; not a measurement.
{"material": "P-3m1 Ba₅Nb₄O₁₅(0001) on P4₂/ncm AuBr(001)", "family": "junctions of semiconductors and insulators", "design": {"substrate": "AuBr", "film": "Ba5Nb4O15", "fit": 1}, "method": "One abrupt interface between two stoichiometric slabs in vacuum, at 0 K, with the film strained to the substrate. Indices are on the axes of each space group's standard setting. Each crystal was relaxed beforehand in r²SCAN+rVV10 in VASP. The learned potential PET-MAD ranked its faces and endings, and with D3 chose the arrangement, and but for magnetic metals and some other magnets set the film's thinning and inner displacements and each slab's far face, which DFT holds as they are. r²SCAN+rVV10 in our DFT code (PAW, 480 eV, dipole correction) relaxed up to 6 Å on each side of the interface, and the same atoms of each slab alone, for up to three pairs of endings. The values are those of the pair with the highest work of separation less the cost of its two cuts, which is the potential's less what the bare slabs gain in DFT. Band edges are those of the unstrained bulk crystals in HSE06, plus any spin–orbit shift from r²SCAN in VASP, lined up by the atoms' potentials in each slab's middle, and followed to the interface along any field there.", "check_against_measurements": {"summary": "The valence offsets were compared with published measurements on 103 pairs, whatever face was measured, and the conduction offsets on 40, many of them derived from measured gaps. They were 0.91 and 0.93 eV off (root mean square). Half of the valence offsets were within 0.38 eV, but 19 missed by over 1 eV, and the worst by 3.9 eV. Sorted afterwards, those with a face that is said to be made neutral by a partly filled plane, or with a warning of a field, did no better than predicting no change, and those with a gap of over 6 eV were about 1.2 eV off. The work and the dipole are unchecked. About a fifth of the library was added after this comparison: most of its magnets, ordered alloys and semimetals, every crystal of over 24 atoms, and those with Pr, Nd or a noble gas.", "properties": {"valence offset": {"bar": "missed, with a mean error in a change of 0.92 eV, against a bar of 0.35 and 1.76 for predicting no change", "least_change_taken_as_resolved": "0.95 eV"}, "conduction offset": {"bar": "missed, with a mean error in a change of 0.70 eV, against a bar of 0.35 and 1.42 for predicting no change", "least_change_taken_as_resolved": "0.95 eV"}}}, "warnings": ["Nothing tests how far the two crystals would react in time, or whether this interface could be grown. Other faces, endings or oxygen contents can give very different values."], "caution": "Some of these results are doubtful; see the notes after them.", "substrate": {"formula": "AuBr", "space_group": "P4_2/ncm", "lattice_lengths_A": [4.184, 4.184, 12.564], "face": "(001)", "cells_in_the_ending": 1, "outer_planes_before_relaxing": "Br, Au₂ at 2.0 Å", "on_the_relaxed_bare_face": "each element's outermost atom lies at a depth of 0.0 Å for Br and 2.0 Å for Au", "hse06_gap_eV": 2.5, "r2scan_rvv10_gap_without_spin_orbit_coupling_eV": 1.82, "spin_orbit_coupling_included": true, "bare_ionisation_energy_eV": 5.8, "bare_electron_affinity_eV": 3.3}, "film": {"formula": "Ba5Nb4O15", "space_group": "P-3m1", "lattice_lengths_A": [5.789, 5.789, 11.753], "face": "(0001)", "cells_in_the_ending": 1, "outer_planes_before_relaxing": "Ba, O₃ at 0.5 Å, Nb at 1.3 Å, BaO₃ at 2.7 Å", "on_the_relaxed_bare_face": "each element's outermost atom lies at a depth of 0.0 Å for Ba, 0.2 Å for O and 1.1 Å for Nb", "note": "The lattice lengths are the unstrained crystal's, and the bare levels the strained film's.", "hse06_gap_eV": 4.1, "r2scan_rvv10_gap_without_spin_orbit_coupling_eV": 3.18, "spin_orbit_coupling_included": true, "bare_ionisation_energy_eV": 5.94, "bare_electron_affinity_eV": 1.84}, "fit": "3 cells of Ba₅Nb₄O₁₅(0001) on 5 of AuBr(001), with [11-20] along [110], in 87.5 Å² and 204 atoms; the film is strained by +2.2% and −1.7% in the plane and +0.0% along its normal", "values": {"valence_offset_eV": -0.51, "conduction_offset_eV": 1.09, "work_of_separation_J_per_m2": 0.3, "shortest_distance_across_A": 3.01, "interface_dipole_eV": -0.37, "alignment": "straddling (type I), with the lower conduction edge in AuBr and the higher valence edge in AuBr"}, "standard_errors": {}, "definitions": {"valence_offset_eV": "The film's valence edge less the substrate's.", "conduction_offset_eV": "The film's conduction edge less the substrate's.", "work_of_separation_J_per_m2": "The energy to part the interface into two relaxed slabs, with the film still strained.", "shortest_distance_across_A": "The shortest distance between an atom of the substrate and one of the film.", "interface_dipole_eV": "How far joining raises the film's levels against the substrate's, from where a common vacuum level puts them."}, "search": ["the learned potential PET-MAD, with D3's dispersion, relaxed 32 placings, and has a work of separation of 0.39 J/m² for this one", "AuBr ends, before relaxing and in one cell of its face, in Br, Au₂ at 2.0 Å", "Ba₅Nb₄O₁₅ ends, before relaxing and in one cell of its face, in Ba, O₃ at 0.5 Å, Nb at 1.3 Å, BaO₃ at 2.7 Å"], "other_endings": [], "bonding": "shortest distance across 3.01 Å (O–Br, the film's atom first); contacts within 1.17 times their covalent radii and 0.7 Å of both atoms' shortest: Ba–Br 5.7 per nm² at 3.36–3.68 Å", "structure": {"cell_A": [[4.184, 4.184, 0.0], [-12.551, 8.367, 0.0], [0.0, 0.0, 56.0]], "symbols": "Br Au Au Br Br Au Au Br Br Au Au Br Br Au Au Br Br Au Au Br Br Au Au Br Br Au Au Br Br Au Au Br Br Au Au Br Br Au Au Br Br Au Au Br Br Au Au Br Br Au Au Br Br Au Au Br Br Au Au Br Ba O O O Nb Ba O O O Nb Ba O O O Nb O O O Ba Nb O O O Ba Ba O O O Nb Ba O O O Nb Ba O O O Nb O O O Ba Nb O O O Ba Ba O O O Nb Ba O O O Nb Ba O O O Nb O O O Ba Nb O O O Ba Ba O O O Nb Ba O O O Nb Ba O O O Nb O O O Ba Nb O O O Ba Ba O O O Nb Ba O O O Nb Ba O O O Nb O O O Ba Nb O O O Ba Ba O O O Nb Ba O O O Nb Ba O O O Nb O O O Ba Nb O O O Ba", "substrate_atoms": 60, "positions_from_the_learned_potential_A": [[-8.37, 10.46, 7.56], [-7.32, 9.41, 9.55], [-9.41, 7.31, 9.55], [-6.27, 8.36, 11.54], [-8.37, 10.46, 13.84], [-5.23, 9.41, 15.82], [-7.32, 11.5, 15.82], [-6.28, 8.37, 17.81], [-8.3, 10.38, 20.08], [-7.25, 9.41, 22.13], [-9.41, 7.39, 22.12], [-6.06, 8.54, 24.16], [-4.18, 6.27, 7.56], [-3.14, 5.22, 9.55], [-1.04, 7.31, 9.55], [-2.09, 4.18, 11.54], [-4.18, 6.28, 13.84], [-1.05, 5.23, 15.82], [-3.14, 7.32, 15.82], [-2.09, 4.18, 17.81], [-4.15, 6.31, 20.14], [-3.08, 5.24, 22.11], [-1.04, 7.38, 22.09], [-2.13, 4.07, 24.11], [-8.37, 6.27, 7.56], [-7.32, 5.22, 9.55], [-5.23, 7.31, 9.55], [-2.09, 8.36, 11.54], [-8.37, 6.28, 13.84], [-5.23, 5.23, 15.82], [-7.32, 7.32, 15.82], [-6.28, 4.18, 17.81], [-8.34, 6.33, 20.14], [-7.26, 5.32, 22.12], [-5.14, 7.39, 22.12], [-6.1, 4.37, 24.12], [0.0, 2.09, 7.56], [-11.5, 9.41, 9.55], [-9.41, 11.5, 9.55], [-10.46, 8.36, 11.54], [-0.0, 2.09, 13.84], [-9.41, 9.41, 15.82], [1.05, 3.14, 15.82], [-10.46, 8.37, 17.81], [-0.05, 2.06, 20.05], [-11.57, 9.35, 22.02], [-9.45, 11.42, 22.0], [-10.6, 8.35, 24.11], [0.0, 6.27, 7.56], [1.05, 5.22, 9.55], [-1.04, 3.13, 9.55], [2.09, 4.18, 11.54], [-0.0, 6.28, 13.84], [-1.05, 1.05, 15.82], [-3.14, 3.14, 15.82], [2.09, 4.18, 17.81], [-0.06, 6.32, 20.07], [0.97, 5.18, 22.0], [-1.13, 3.08, 22.03], [1.85, 3.93, 23.96], [-3.45, 3.16, 48.44], [-1.4, 5.3, 48.17], [-4.25, 5.95, 48.2], [-2.11, 8.14, 48.19], [-5.83, 5.53, 47.38], [-2.6, 6.48, 46.14], [-4.72, 4.4, 45.85], [-1.99, 3.68, 45.9], [0.21, 5.86, 45.89], [-3.54, 3.24, 44.84], [-5.87, 5.57, 43.6], [-0.99, 6.96, 43.6], [-3.08, 4.87, 43.61], [-2.39, 2.08, 43.6], [-2.62, 6.49, 42.37], [-1.45, 5.33, 41.35], [-4.2, 6.05, 41.34], [-2.17, 8.08, 41.34], [-3.55, 3.24, 41.15], [-5.88, 5.57, 39.87], [-4.72, 4.42, 39.05], [-1.89, 3.73, 39.04], [0.14, 5.76, 39.04], [-2.63, 6.5, 38.56], [-3.54, 3.24, 36.89], [-1.45, 5.31, 36.41], [-4.27, 6.0, 36.41], [-2.13, 8.16, 36.41], [-5.86, 5.55, 35.58], [-2.62, 6.5, 34.31], [-4.71, 4.4, 34.1], [-1.96, 3.69, 34.11], [0.19, 5.84, 34.12], [-3.55, 3.24, 33.09], [-5.87, 5.57, 31.85], [-0.99, 6.96, 31.85], [-3.08, 4.87, 31.85], [-2.39, 2.08, 31.85], [-2.63, 6.51, 30.59], [-1.5, 5.28, 29.62], [-4.21, 6.12, 29.58], [-2.12, 8.06, 29.57], [-3.56, 3.28, 29.31], [-5.92, 5.58, 28.08], [-4.57, 4.65, 27.28], [-1.82, 3.6, 27.27], [-0.11, 5.86, 27.27], [-2.74, 6.47, 26.77], [-10.42, 10.14, 48.44], [-8.37, 12.28, 48.17], [1.33, 4.56, 48.2], [-0.72, 2.56, 48.19], [-0.25, 4.13, 47.38], [-1.2, 0.9, 46.14], [0.86, 3.0, 45.85], [-8.96, 10.65, 45.9], [-10.95, 8.65, 45.89], [-10.52, 10.21, 44.84], [-0.29, 4.17, 43.6], [0.4, 1.38, 43.6], [2.49, 3.48, 43.61], [-9.36, 9.05, 43.6], [-1.23, 0.92, 42.37], [-8.43, 12.3, 41.35], [1.37, 4.65, 41.34], [-0.78, 2.5, 41.34], [-10.52, 10.21, 41.15], [-0.31, 4.18, 39.87], [0.86, 3.02, 39.05], [-8.87, 10.71, 39.04], [-11.01, 8.55, 39.04], [-1.23, 0.92, 38.56], [-10.52, 10.21, 36.89], [-8.42, 12.29, 36.41], [1.3, 4.6, 36.41], [-0.73, 2.58, 36.41], [-0.28, 4.16, 35.58], [-1.23, 0.92, 34.31], [0.86, 3.01, 34.1], [-8.93, 10.66, 34.11], [-10.97, 8.63, 34.12], [-10.52, 10.21, 33.09], [-0.29, 4.17, 31.85], [0.4, 1.38, 31.85], [2.49, 3.48, 31.85], [-9.36, 9.05, 31.85], [-1.23, 0.92, 30.59], [-8.51, 12.23, 29.6], [1.35, 4.74, 29.59], [-0.73, 2.46, 29.55], [-10.54, 10.22, 29.28], [-0.31, 4.25, 28.09], [1.02, 3.28, 27.29], [-8.79, 10.44, 27.24], [-11.33, 8.6, 27.29], [-1.28, 1.03, 26.87], [-4.84, 8.74, 48.44], [-6.98, 6.7, 48.17], [-9.83, 7.35, 48.2], [-7.69, 9.54, 48.19], [-7.22, 11.11, 47.38], [-8.17, 7.88, 46.14], [-6.11, 9.98, 45.85], [-7.57, 5.07, 45.9], [-5.37, 7.25, 45.89], [-4.94, 8.82, 44.84], [-7.27, 11.14, 43.6], [-6.57, 8.35, 43.6], [-8.66, 6.26, 43.61], [-3.78, 7.66, 43.6], [-8.2, 7.89, 42.37], [-7.03, 6.72, 41.35], [-9.78, 7.44, 41.34], [-7.75, 9.48, 41.34], [-4.94, 8.82, 41.15], [-7.28, 11.15, 39.87], [-6.11, 10.0, 39.05], [-7.47, 5.13, 39.04], [-5.44, 7.16, 39.04], [-8.2, 7.89, 38.56], [-4.94, 8.81, 36.89], [-7.03, 6.71, 36.41], [-9.85, 7.39, 36.41], [-7.71, 9.55, 36.41], [-7.26, 11.13, 35.58], [-8.2, 7.89, 34.31], [-6.11, 9.98, 34.1], [-7.54, 5.08, 34.11], [-5.39, 7.23, 34.12], [-4.94, 8.82, 33.09], [-7.27, 11.14, 31.85], [-6.57, 8.35, 31.85], [-8.66, 6.26, 31.85], [-3.78, 7.66, 31.85], [-8.21, 7.89, 30.58], [-7.09, 6.66, 29.61], [-9.8, 7.52, 29.58], [-7.69, 9.45, 29.58], [-4.96, 8.82, 29.29], [-7.33, 11.14, 28.08], [-5.95, 10.23, 27.28], [-3.23, 9.11, 27.24], [-5.71, 7.21, 27.27], [-8.3, 7.85, 26.75]], "relaxed_positions_A": [[-8.37, 10.46, 7.56], [-7.32, 9.41, 9.55], [-9.41, 7.31, 9.55], [-6.27, 8.36, 11.54], [-8.37, 10.46, 13.84], [-5.23, 9.41, 15.82], [-7.32, 11.5, 15.82], [-6.28, 8.37, 17.81], [-8.32, 10.38, 20.17], [-7.26, 9.4, 22.2], [-9.44, 7.38, 22.18], [-6.06, 8.53, 24.21], [-4.18, 6.27, 7.56], [-3.14, 5.22, 9.55], [-1.04, 7.31, 9.55], [-2.09, 4.18, 11.54], [-4.18, 6.28, 13.84], [-1.05, 5.23, 15.82], [-3.14, 7.32, 15.82], [-2.09, 4.18, 17.81], [-4.14, 6.31, 20.21], [-3.09, 5.21, 22.17], [-1.05, 7.36, 22.15], [-2.17, 4.03, 24.18], [-8.37, 6.27, 7.56], [-7.32, 5.22, 9.55], [-5.23, 7.31, 9.55], [-2.09, 8.36, 11.54], [-8.37, 6.28, 13.84], [-5.23, 5.23, 15.82], [-7.32, 7.32, 15.82], [-6.28, 4.18, 17.81], [-8.35, 6.34, 20.2], [-7.27, 5.32, 22.17], [-5.15, 7.39, 22.19], [-6.11, 4.37, 24.15], [0.0, 2.09, 7.56], [-11.5, 9.41, 9.55], [-9.41, 11.5, 9.55], [-10.46, 8.36, 11.54], [0.0, 2.09, 13.84], [-9.41, 9.41, 15.82], [1.05, 3.14, 15.82], [-10.46, 8.37, 17.81], [-0.08, 2.04, 20.12], [-11.6, 9.31, 22.09], [-9.49, 11.39, 22.1], [-10.63, 8.31, 24.16], [0.0, 6.27, 7.56], [1.05, 5.22, 9.55], [-1.04, 3.13, 9.55], [2.09, 4.18, 11.54], [0.0, 6.28, 13.84], [-1.05, 1.05, 15.82], [-3.14, 3.14, 15.82], [2.09, 4.18, 17.81], [-0.05, 6.29, 20.15], [0.94, 5.13, 22.09], [-1.17, 3.06, 22.1], [1.78, 3.86, 24.05], [-3.43, 3.18, 48.3], [-1.39, 5.32, 48.03], [-4.23, 5.97, 48.06], [-2.1, 8.16, 48.06], [-5.81, 5.54, 47.24], [-2.58, 6.5, 46.0], [-4.7, 4.42, 45.71], [-1.98, 3.69, 45.76], [0.22, 5.88, 45.75], [-3.53, 3.25, 44.7], [-5.86, 5.58, 43.46], [-0.98, 6.97, 43.46], [-3.07, 4.89, 43.47], [-2.37, 2.1, 43.46], [-2.61, 6.51, 42.23], [-1.44, 5.34, 41.21], [-4.19, 6.06, 41.2], [-2.16, 8.1, 41.2], [-3.53, 3.25, 41.01], [-5.87, 5.59, 39.73], [-4.7, 4.43, 38.91], [-1.88, 3.75, 38.9], [0.16, 5.78, 38.9], [-2.61, 6.51, 38.42], [-3.53, 3.25, 36.75], [-1.44, 5.33, 36.27], [-4.26, 6.01, 36.27], [-2.11, 8.17, 36.27], [-5.85, 5.57, 35.44], [-2.61, 6.51, 34.17], [-4.7, 4.42, 33.96], [-1.95, 3.7, 33.97], [0.2, 5.86, 33.98], [-3.53, 3.25, 32.95], [-5.86, 5.58, 31.71], [-0.98, 6.97, 31.71], [-3.07, 4.89, 31.71], [-2.37, 2.1, 31.71], [-2.61, 6.52, 30.48], [-1.47, 5.32, 29.47], [-4.18, 6.11, 29.43], [-2.13, 8.07, 29.42], [-3.54, 3.28, 29.2], [-5.91, 5.59, 27.95], [-4.61, 4.59, 27.14], [-1.83, 3.67, 27.15], [-0.01, 5.85, 27.13], [-2.72, 6.5, 26.84], [-10.41, 10.15, 48.3], [-8.36, 12.29, 48.03], [1.34, 4.57, 48.06], [-0.7, 2.58, 48.06], [-0.24, 4.15, 47.24], [-1.19, 0.92, 46.0], [0.88, 3.02, 45.71], [-8.95, 10.66, 45.76], [-10.93, 8.66, 45.75], [-10.5, 10.23, 44.7], [-0.28, 4.19, 43.46], [0.42, 1.4, 43.46], [2.51, 3.49, 43.47], [-9.34, 9.07, 43.46], [-1.21, 0.93, 42.23], [-8.41, 12.32, 41.21], [1.39, 4.67, 41.2], [-0.76, 2.52, 41.2], [-10.51, 10.23, 41.01], [-0.29, 4.19, 39.73], [0.88, 3.04, 38.91], [-8.85, 10.72, 38.9], [-11.0, 8.57, 38.9], [-1.22, 0.93, 38.42], [-10.5, 10.22, 36.75], [-8.41, 12.3, 36.27], [1.32, 4.62, 36.27], [-0.72, 2.59, 36.27], [-0.27, 4.18, 35.44], [-1.21, 0.93, 34.17], [0.88, 3.02, 33.96], [-8.92, 10.68, 33.97], [-10.95, 8.65, 33.98], [-10.51, 10.23, 32.95], [-0.28, 4.19, 31.71], [0.42, 1.4, 31.71], [2.51, 3.49, 31.71], [-9.34, 9.07, 31.71], [-1.21, 0.94, 30.49], [-8.47, 12.28, 29.46], [1.38, 4.73, 29.43], [-0.73, 2.48, 29.42], [-10.52, 10.24, 29.19], [-0.28, 4.25, 27.96], [0.97, 3.2, 27.14], [-8.81, 10.58, 27.1], [-11.19, 8.61, 27.16], [-1.23, 1.03, 26.89], [-4.83, 8.76, 48.3], [-6.96, 6.72, 48.03], [-9.81, 7.36, 48.06], [-7.68, 9.55, 48.06], [-7.21, 11.12, 47.24], [-8.16, 7.89, 46.0], [-6.1, 9.99, 45.71], [-7.55, 5.09, 45.76], [-5.36, 7.27, 45.75], [-4.92, 8.83, 44.7], [-7.25, 11.16, 43.46], [-6.55, 8.37, 43.46], [-8.65, 6.28, 43.47], [-3.77, 7.67, 43.46], [-8.18, 7.91, 42.23], [-7.02, 6.74, 41.21], [-9.77, 7.46, 41.2], [-7.73, 9.49, 41.2], [-4.93, 8.83, 41.01], [-7.26, 11.17, 39.73], [-6.1, 10.01, 38.91], [-7.46, 5.14, 38.9], [-5.42, 7.17, 38.9], [-8.19, 7.91, 38.42], [-4.92, 8.83, 36.75], [-7.01, 6.73, 36.27], [-9.84, 7.41, 36.27], [-7.69, 9.57, 36.27], [-7.24, 11.15, 35.44], [-8.18, 7.91, 34.17], [-6.09, 10.0, 33.96], [-7.53, 5.1, 33.97], [-5.38, 7.25, 33.98], [-4.93, 8.83, 32.95], [-7.25, 11.16, 31.71], [-6.55, 8.37, 31.71], [-8.65, 6.28, 31.71], [-3.77, 7.67, 31.71], [-8.19, 7.9, 30.48], [-7.06, 6.7, 29.46], [-9.77, 7.5, 29.44], [-7.71, 9.46, 29.42], [-4.95, 8.84, 29.19], [-7.31, 11.16, 27.95], [-6.0, 10.16, 27.14], [-3.24, 9.21, 27.1], [-5.6, 7.22, 27.15], [-8.29, 7.89, 26.84]], "largest_force_eV_per_A": 0.069}, "notes_on_the_results": {"warnings": ["The calculated cell of AuBr differs in shape from its measured one by over 5%, so the fit and the strains may not be the real crystal's."]}, "run_times": ["structure search with the learned potential PET-MAD and D3 (204 atoms): 432 s on 16 vCPUs (AMD EPYC).", "r²SCAN+rVV10 potentials and edges of a bulk crystal in our DFT code, 2 runs (8 to 24 atoms): 5 to 6 s each on 16 vCPUs (AMD EPYC).", "HSE06 band edges of a bulk crystal in our DFT code (8 atoms): 9 s on 16 vCPUs (AMD EPYC).", "HSE06 band edges of a bulk crystal in our DFT code (24 atoms): 9 s on 60 vCPUs (AMD EPYC).", "r²SCAN+rVV10 relaxation of a slab in our DFT code, 3 runs (60 to 204 atoms): 83 to 2,410 s each on 16 vCPUs (AMD EPYC, Intel Xeon).", "r²SCAN+rVV10 single point of a slab in our DFT code, 3 runs (60 to 204 atoms): 55 to 453 s each on 16 vCPUs (Intel Xeon)."]}